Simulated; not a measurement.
{"material": "amorphous SiO₂/largely crystalline HfO₂ with an oxide layer of 75% Sr and 25% Nb", "family": "dipole layers between amorphous silica and largely crystalline hafnia", "design": {"dopant": "Nb", "codopant": "Sr", "share": 75}, "added_cations_1e14_per_cm2": {"Nb": 1.81, "Sr": 5.44}, "method": "Learned potentials made this structure. NEP89 quenched the two films, and PET-MAD relaxed them, and then, with every mass set to 25 u, melted the middle of the stack at 5000 K, held it at 3200 K for 4.5 ps, cooled it to 1400 K in 9 ps and then to 100 K, and relaxed it. r²SCAN at 500 eV (PAW, Γ point, dipole correction) then relaxed it for up to 12 steps, towards 0.12 eV/Å. Atoms tagged 0 stayed where the potentials put them, and those tagged 2 moved as one body. The undoped stacks' and crystalline oxides' values were calculated beforehand in the DFT code, with the same PAW files. A threshold shift is the vacuum step of a blank, which is the same stack with a layer of HfO₂, less this stack's.", "check_against_measurements": "This method missed its check: for six elements, differences between mean shifts were 0.32 V off, where 0.25 was allowed and predicting no change gives 0.44. That supports a large change's direction, and not its size. The other quantities are unchecked. No measured shift was compared for Nb. Measured with Sr alone, in other stacks: the most negative of five caps of unknown dose (Kirsch et al., Applied Physics Letters, 2008), whose shifts were 0.25 to 0.6 V in size (Sivasubramani et al., VLSI Symposium 2007).", "limits": "There is no silicon channel, gate metal or fixed charge, and the layer was put at the interface by hand. The potentials have no explicit long-range electrostatics. PET-MAD's energies favour large dipoles more than r²SCAN's do, so it probably exaggerates differences between layers. The slab's free faces can set its gap. The melt's height is fixed by an assumed volume for each oxide, which the added thickness mostly repeats.", "note": "This is one small glass. Its step scatters from glass to glass by 0.6 to 1.2 V, depending on the layer, so only the mean of many is a prediction. A state's shares are as the DFT code divides it among the atoms, and another division would give other shares.", "zero_of_the_shifts": "The blank only adds HfO₂ to HfO₂, which should shift nothing, yet its vacuum step lies 0.26 ± 0.05 V from that of the stack with no layer, for an unknown cause. So the zero of these shifts is unsure by about that much, and those from the blank were mostly more negative than the measured ones.", "threshold_shift_of_all_cells_V": {"mean": -0.974, "standard_error": 0.083, "cells": 128, "mean_from_the_stack_with_no_layer": -0.709}, "r2SCAN": {"vacuum_step_hafnia_less_silica_eV": 1.045, "slab_gap_eV": 2.596, "highest_filled_state_shares": {"O": 0.96, "Si": 0.0, "Hf": 0.04, "Sr": 0.0, "Nb": 0.0}, "lowest_empty_state_shares": {"O": 0.57, "Si": 0.39, "Hf": 0.0, "Sr": 0.02, "Nb": 0.01}, "threshold_shift_V": -1.793, "largest_force_left_eV_per_angstrom": 0.06, "dopants": {"Nb": {"effective_coordination_number": 4.48, "oxygen_bond_angstrom": 1.906, "share_of_its_oxygens_on_Si": 0.4, "share_of_its_oxygens_on_Hf": 0.4}, "Sr": {"effective_coordination_number": 5.44, "oxygen_bond_angstrom": 2.529, "share_of_its_oxygens_on_Si": 0.64, "share_of_its_oxygens_on_Hf": 0.5}}, "Si_O_Si_bridges": 39, "oxygens_on_one_Si": 17, "O_O_bonds": 0}, "structure_from_the_learned_potentials": {"cell_angstrom": [10.5, 10.5, 29.0], "elements": "O Si Si O Si Si O O O O O O O O Si Si O Si O O Si O Si O O O O O O O O O Si Si Si Si O Si O O O O O O O O O Si Si Si O O Si O Si Si Si O O Si O Si O O O O O O O O Si O O O O Hf O Hf Hf O O Hf O O Hf O O O O O O O O O Hf O O O O Hf Hf O Hf Hf Hf O O Hf O Hf O O Hf Hf Hf O Hf O Hf Hf O Hf O O O O O O O O O O O O Hf O O Hf O O Hf Hf O O O O O O Sr Sr O Nb Nb Sr O O O Sr Sr O O Sr O", "tags": "0011110101001001111010101000011110000011100111111000010001011110000010012121122121112112222211121212122112222122222112121111111221211112222112121111111111111111111", "positions_angstrom": [[3.792, 8.636, 7.535], [7.759, 6.128, 5.802], [9.005, 0.87, 8.789], [2.407, 8.185, 14.756], [10.384, 8.775, 8.728], [0.784, 8.158, 14.426], [2.529, 9.743, 5.606], [3.954, 4.97, 9.679], [0.84, 8.974, 7.409], [9.681, 7.311, 8.886], [9.82, 1.981, 7.937], [0.315, 0.647, 5.918], [4.1, 2.9, 14.027], [5.934, 2.507, 5.511], [5.158, 8.145, 8.276], [4.893, 9.999, 10.531], [8.003, 3.472, 11.843], [3.148, 1.248, 8.936], [1.406, 4.883, 10.389], [5.305, 6.587, 7.894], [7.648, 2.439, 13.134], [7.894, 6.068, 7.413], [2.765, 4.059, 10.362], [7.062, 10.428, 5.466], [6.573, 3.016, 9.611], [6.581, 5.103, 5.354], [7.075, 1.338, 7.664], [5.059, 8.904, 5.228], [7.426, 7.683, 5.393], [5.005, 8.516, 9.841], [4.998, 9.869, 12.116], [7.159, 9.872, 13.76], [7.307, 4.235, 10.499], [0.003, 4.905, 5.941], [1.467, 10.311, 6.691], [2.9, 5.617, 5.735], [6.392, 8.9, 7.534], [5.436, 4.038, 5.819], [2.435, 1.437, 15.075], [3.017, 5.743, 15.643], [6.141, 0.415, 9.997], [0.161, 3.307, 5.788], [8.515, 2.015, 5.615], [6.351, 5.335, 11.021], [7.199, 3.228, 14.483], [8.988, 1.201, 10.295], [2.611, 2.652, 9.518], [5.9, 0.167, 13.233], [6.054, 1.648, 8.95], [7.073, 1.446, 6.045], [10.377, 5.223, 7.54], [4.625, 1.343, 8.243], [3.629, 8.592, 5.899], [8.642, 4.815, 9.602], [6.535, 8.962, 5.895], [9.963, 1.967, 6.317], [4.356, 5.309, 8.159], [3.175, 3.651, 11.873], [9.2, 5.596, 5.22], [4.059, 1.694, 15.095], [3.445, 0.151, 10.114], [3.444, 6.922, 14.573], [9.144, 9.854, 8.343], [1.372, 5.433, 5.267], [4.016, 4.548, 5.148], [2.956, 5.472, 7.36], [5.168, 4.098, 7.434], [2.117, 0.875, 7.764], [8.896, 1.438, 13.374], [3.246, 7.139, 5.327], [9.157, 5.873, 8.393], [6.321, 1.618, 12.612], [4.275, 7.501, 23.852], [3.957, 3.77, 20.186], [0.777, 10.316, 23.807], [6.13, 0.72, 19.773], [7.459, 7.301, 17.863], [0.777, 3.696, 22.317], [4.277, 8.947, 22.33], [5.809, 5.943, 19.113], [6.029, 5.111, 21.836], [2.344, 4.951, 19.767], [2.017, 6.781, 19.149], [6.147, 9.819, 18.457], [4.276, 3.695, 22.32], [8.314, 8.682, 15.734], [2.189, 2.405, 17.682], [6.028, 10.361, 21.846], [0.776, 5.061, 23.792], [7.774, 10.315, 23.807], [7.779, 5.062, 23.792], [2.527, 5.11, 21.836], [4.485, 7.781, 17.857], [8.565, 3.295, 17.643], [1.188, 0.856, 17.114], [7.774, 2.257, 23.848], [10.09, 1.265, 16.057], [7.774, 7.502, 23.851], [4.848, 0.382, 14.503], [6.025, 6.357, 23.422], [8.841, 0.112, 15.037], [4.274, 2.255, 23.85], [0.777, 8.949, 22.332], [9.395, 2.759, 19.418], [6.918, 2.669, 16.565], [2.527, 2.581, 22.035], [9.527, 7.834, 22.041], [7.776, 8.948, 22.331], [9.525, 10.361, 21.851], [6.004, 7.956, 19.371], [6.025, 7.834, 22.039], [2.526, 10.362, 21.848], [9.526, 6.356, 23.422], [9.525, 1.114, 23.431], [2.526, 6.357, 23.422], [0.807, 9.15, 20.227], [7.562, 5.184, 18.401], [0.776, 2.258, 23.847], [9.511, 10.004, 19.752], [6.026, 1.11, 23.429], [2.198, 9.737, 17.65], [2.546, 8.666, 19.249], [9.861, 8.936, 18.043], [4.319, 8.729, 20.247], [0.686, 3.815, 19.99], [6.135, 2.385, 18.509], [8.011, 4.067, 20.067], [9.525, 2.582, 22.037], [4.28, 10.313, 23.804], [6.286, 4.726, 16.838], [4.277, 5.061, 23.793], [9.423, 5.783, 17.606], [7.776, 8.913, 20.219], [0.017, 1.062, 18.823], [4.605, 5.97, 17.076], [9.527, 5.11, 21.835], [6.024, 2.582, 22.036], [7.775, 3.696, 22.318], [2.527, 7.836, 22.04], [4.182, 1.058, 19.616], [4.051, 2.637, 18.495], [2.526, 1.112, 23.43], [8.202, 1.181, 19.895], [0.776, 7.502, 23.851], [3.502, 6.496, 13.03], [1.262, 1.59, 12.213], [7.338, 0.818, 16.164], [4.765, 2.164, 16.455], [2.011, 7.141, 11.225], [10.244, 10.105, 12.049], [0.643, 9.085, 10.072], [2.176, 2.682, 13.355], [9.212, 7.625, 16.973], [0.936, 4.767, 16.306], [0.128, 7.171, 15.6], [0.99, 3.872, 13.924], [0.106, 9.638, 14.536], [5.264, 4.868, 13.092], [10.301, 3.194, 10.986], [4.971, 7.078, 15.199], [0.544, 7.771, 12.888], [5.891, 9.171, 16.138], [3.312, 4.693, 17.962]]}, "structure_after_r2SCAN": {"cell_angstrom": [10.5, 10.5, 29.0], "elements": "O Si Si O Si Si O O O O O O O O Si Si O Si O O Si O Si O O O O O O O O O Si Si Si Si O Si O O O O O O O O O Si Si Si O O Si O Si Si Si O O Si O Si O O O O O O O O Si O O O O Hf O Hf Hf O O Hf O O Hf O O O O O O O O O Hf O O O O Hf Hf O Hf Hf Hf O O Hf O Hf O O Hf Hf Hf O Hf O Hf Hf O Hf O O O O O O O O O O O O Hf O O Hf O O Hf Hf O O O O O O Sr Sr O Nb Nb Sr O O O Sr Sr O O Sr O", "tags": "0011110101001001111010101000011110000011100111111000010001011110000010012121122121112112222211121212122112222122222112121111111221211112222112121111111111111111111", "positions_angstrom": [[3.792, 8.636, 7.535], [7.759, 6.128, 5.802], [9.13, 0.929, 8.917], [2.476, 8.506, 14.605], [10.417, 8.772, 8.753], [0.844, 8.433, 14.373], [2.529, 9.743, 5.606], [3.878, 5.011, 9.654], [0.84, 8.974, 7.409], [9.679, 7.326, 8.864], [9.82, 1.981, 7.937], [0.315, 0.647, 5.918], [4.179, 3.123, 14.008], [5.934, 2.507, 5.511], [5.158, 8.145, 8.276], [4.932, 10.03, 10.534], [7.835, 3.737, 11.835], [3.155, 1.258, 8.94], [1.352, 4.861, 10.432], [5.305, 6.587, 7.894], [7.553, 2.689, 13.114], [7.894, 6.068, 7.413], [2.725, 4.062, 10.35], [7.062, 10.428, 5.466], [6.591, 3.039, 9.57], [6.581, 5.103, 5.354], [7.075, 1.338, 7.664], [5.059, 8.904, 5.228], [7.426, 7.683, 5.393], [5.031, 8.549, 9.835], [5.082, 9.959, 12.12], [7.304, 10.16, 13.665], [7.246, 4.344, 10.389], [0.003, 4.905, 5.941], [1.467, 10.311, 6.691], [2.9, 5.617, 5.735], [6.392, 8.9, 7.534], [5.436, 4.038, 5.819], [2.554, 1.627, 15.051], [3.111, 6.085, 15.544], [6.176, 0.439, 9.981], [0.161, 3.307, 5.788], [8.515, 2.015, 5.615], [6.259, 5.485, 10.734], [7.1, 3.523, 14.418], [9.101, 1.36, 10.393], [2.634, 2.667, 9.49], [5.968, 0.346, 13.183], [6.064, 1.664, 8.929], [7.073, 1.446, 6.045], [10.377, 5.223, 7.54], [4.625, 1.343, 8.243], [3.629, 8.592, 5.899], [8.655, 4.847, 9.591], [6.535, 8.962, 5.895], [9.963, 1.967, 6.317], [4.356, 5.309, 8.159], [3.254, 3.715, 11.835], [9.2, 5.596, 5.22], [4.172, 1.919, 15.076], [3.474, 0.17, 10.124], [3.547, 7.264, 14.491], [9.19, 9.901, 8.498], [1.372, 5.433, 5.267], [4.016, 4.548, 5.148], [2.956, 5.472, 7.36], [5.168, 4.098, 7.434], [2.117, 0.875, 7.764], [8.912, 1.834, 13.321], [3.246, 7.139, 5.327], [9.157, 5.873, 8.393], [6.299, 1.808, 12.536], [4.33, 8.0, 23.79], [4.003, 4.24, 20.117], [0.832, 10.814, 23.746], [6.173, 1.189, 19.749], [7.528, 7.733, 17.797], [0.832, 4.194, 22.256], [4.332, 9.446, 22.268], [5.86, 6.388, 19.01], [6.084, 5.609, 21.774], [2.397, 5.431, 19.724], [2.078, 7.262, 19.102], [6.212, 10.283, 18.44], [4.331, 4.193, 22.258], [8.439, 9.055, 15.675], [2.249, 2.876, 17.536], [6.084, 10.859, 21.784], [0.831, 5.559, 23.731], [7.829, 10.813, 23.745], [7.834, 5.56, 23.731], [2.582, 5.608, 21.775], [4.574, 8.225, 17.803], [8.602, 3.691, 17.597], [1.252, 1.276, 17.132], [7.829, 2.756, 23.786], [10.252, 1.621, 15.923], [7.829, 8.0, 23.789], [4.947, 0.602, 14.462], [6.081, 6.856, 23.361], [8.964, 0.473, 14.98], [4.33, 2.754, 23.789], [0.832, 9.447, 22.271], [9.451, 3.222, 19.407], [6.961, 3.036, 16.549], [2.582, 3.079, 21.973], [9.582, 8.333, 21.979], [7.832, 9.447, 22.27], [9.58, 10.859, 21.789], [6.058, 8.404, 19.341], [6.081, 8.332, 21.978], [2.581, 10.86, 21.786], [9.581, 6.854, 23.361], [9.58, 1.612, 23.37], [2.581, 6.855, 23.361], [0.85, 9.633, 20.168], [7.611, 5.598, 18.323], [0.832, 2.756, 23.785], [9.55, 10.464, 19.699], [6.081, 1.608, 23.368], [2.287, 10.179, 17.625], [2.595, 9.137, 19.242], [9.918, 9.409, 17.972], [4.387, 9.201, 20.188], [0.751, 4.278, 19.921], [6.174, 2.856, 18.472], [8.058, 4.54, 19.997], [9.58, 3.08, 21.975], [4.336, 10.812, 23.742], [6.322, 5.104, 16.758], [4.332, 5.559, 23.731], [9.487, 6.18, 17.567], [7.842, 9.36, 20.154], [0.061, 1.541, 18.775], [4.683, 6.405, 17.034], [9.582, 5.608, 21.773], [6.08, 3.08, 21.974], [7.83, 4.195, 22.256], [2.582, 8.334, 21.978], [4.221, 1.53, 19.56], [4.096, 3.096, 18.447], [2.581, 1.61, 23.368], [8.242, 1.644, 19.845], [0.832, 8.0, 23.79], [3.629, 6.774, 12.96], [1.329, 1.703, 12.22], [7.484, 1.208, 16.101], [4.854, 2.391, 16.44], [1.987, 7.145, 11.255], [10.298, 10.213, 11.996], [0.719, 9.057, 10.075], [2.257, 2.79, 13.356], [9.301, 8.026, 16.959], [1.061, 5.105, 16.298], [0.233, 7.52, 15.606], [1.058, 4.036, 13.798], [0.17, 9.922, 14.393], [5.29, 5.069, 12.954], [10.215, 3.435, 11.486], [5.036, 7.503, 15.152], [0.535, 7.909, 12.881], [6.044, 9.541, 16.161], [3.353, 5.168, 17.907]]}, "run_times": ["melt and quench of 2 cells with the learned potential PET-MAD, 64 runs (163 atoms): 3,030 to 8,620 s each on 4 vCPUs (AMD EPYC, Intel Xeon).", "r²SCAN relaxation, 128 runs (163 atoms): 146 to 1,236 s each on 16 vCPUs (AMD EPYC, Intel Xeon).", "HSE06 single point, 4 runs (163 atoms): 432 to 804 s each on 16 vCPUs (AMD EPYC)."]}